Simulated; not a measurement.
{"material": "KTa₀.₂₅Sb₀.₇₅O₃/K₀.₅Ag₀.₅NbO₃ on SrTiO₃(001)", "family": "junctions of perovskite oxides", "design": {"substrate": "SrTiO3", "face": "001", "first": "KTa0.25Sb0.75O3", "second": "K0.5Ag0.5NbO3"}, "junction": "KTa₀.₂₅Sb₀.₇₅O₃/K₀.₅Ag₀.₅NbO₃ on SrTiO₃(001)", "structure": "perovskite", "substrate": "SrTiO₃", "face": "(001)", "method": {"program": "dft", "version": "0.2.0 for most permittivities and relaxations of superlattices", "settings": "PAW at 520 eV. Each layer is relaxed in r²SCAN as a strained bulk crystal. Its band edges are those of a dielectric-dependent hybrid, which is PBE0 with its share of exact exchange set once to the inverse of the layer's electronic permittivity in r²SCAN. r²SCAN adds the shifts from a finer k-mesh and from spin–orbit coupling. The potentials at the atoms of an r²SCAN superlattice line up the two layers, whose middles are held while the interfaces relax, and the barriers are the mean of its two interfaces'."}, "check_against_measurements": {"summary": "The barrier for holes was compared with five measured junctions (Schafranek et al., 2011; Treske et al., 2015; Baniecki et al., 2017; Kim et al., 2019; Hoffmann et al., 2026), which are too few for a verdict. Two of the five are photoemission values that their authors think 0.3 and 0.4 eV too small, and two more junctions were left out since laboratories disagree. Its mean error was 0.58 eV in a value, more than the measured values' mean size of 0.34 eV, and 0.43 eV in a change between two junctions, which beats predicting no change (0.73 eV) only through one of the five. Two barriers calculated as 1.1 eV were measured as 0.16 and 0.30 eV, and one calculated as −0.54 eV as 0.15 eV. HSE06, which hadn't been chosen beforehand, did better on the same five, with 0.37 eV in a value and 0.16 eV in a change. The barrier for electrons did worse than predicting no change, with a mean error of 1.2 eV on six junctions, whose values were derived from valence offsets and gaps, or from tunnelling fits that their authors call underestimates (Kim et al., 2017 and 2019; Cho et al., 2021). Alloys and the gaps are unchecked.", "properties": {"barrier for holes": {"bar": "missed, with too few cases, an error in a change of 0.43 eV, against a bar of 0.35 and 0.73 for predicting no change, and an error in a value of 0.58 eV, against a bar of 0.17", "least_change_taken_as_resolved": "0.75 eV"}}, "failed": {"barrier for electrons": "an error in a change of 0.83 eV, against a bar of 0.13 and 0.27 for predicting no change"}}, "warnings": "An alloy is one small ordered cell, the interfaces are undoped, and the atoms don't vibrate. Whether a layer could be grown, or would relax its strain, separate or take another structure, is untested. Each bulk layer keeps a centre of inversion, so a ferroelectric is calculated unpolarised. The superlattice's free planes can polarise. In five junctions with a titanate, barring their moves in the plane changed the r²SCAN line-up by up to 0.05 eV. Relaxed in the DFT code's r²SCAN, eleven alloys' lattice constants lay from 0.1% below to 0.8% above the interpolated ones, so an alloy's strains can be out by that much. Two B cations in equal amounts are in rock-salt order, whose gap may be far from a random alloy's. The layers share an AO plane at one interface and a BO₂ plane at the other, and the barriers are the mean of the two. Those planes leave no charge even where the cations' valences differ, so any electron gas is left out.", "definitions": "The barrier for electrons is the second layer's conduction edge less the first's, and that for holes is the first's valence edge less the second's. Of the four methods, the last is the result, and the only one that the check against measurements speaks of. The substrate only sets the lattice in the plane. Strain is positive under tension, against a lattice that in an alloy is interpolated linearly between calculated ones.", "barriers_from_the_first_layer_into_the_second_eV": {"r²SCAN": {"electrons": 0.227, "holes": -0.426}, "HSE06": {"electrons": 0.263, "holes": -0.456}, "dielectric-dependent hybrid": {"electrons": 0.057, "holes": -1.004}, "that hybrid with spin–orbit coupling": {"electrons": 0.05, "holes": -1.043}}, "calculated_alignment": "between straddling and staggered, as one barrier is under 0.1 eV", "layers": [{"material": "KTa₀.₂₅Sb₀.₇₅O₃", "is_an_ordered_model_of_an_alloy": true, "strains_along_the_cell_vectors_in_the_plane_percent": [-1.64, -1.64], "principal_strains_in_the_plane_percent": [-1.64, -1.64], "strain_along_the_growth_percent": 0.48, "mean_bonds_A": {"Ta–O": 1.971, "Sb–O": 1.966}, "mean_B_O_B_angles_degrees": {"in the plane": 179.9, "across the plane": 180.0}, "electronic_permittivity_r2scan": 4.07, "share_of_exact_exchange": 0.246, "orbitals_of_the_edges_r2scan": {"valence": {"O 2p": 1.0}, "conduction": {"O 2s": 0.208, "O 2p": 0.216, "Ta 6s": 0.032, "Ta 5d": 0.007, "Sb 5s": 0.521, "K 4s": 0.012}}, "gap_eV": {"r²SCAN": 1.888, "HSE06": 2.876, "dielectric-dependent hybrid": 3.579, "that hybrid with spin–orbit coupling": 3.582}, "structure_before_relaxing_A": {"symbols": ["O", "O", "O", "O", "O", "O", "O", "O", "O", "O", "O", "O", "Ta", "Sb", "Sb", "Sb", "K", "K", "K", "K"], "cell": [[5.524, 0.0, 0.0], [0.0, 5.524, 0.0], [0.0, 0.0, 8.0211]], "positions": [[1.2429, 1.5191, -0.200533], [4.0049, 1.2429, 0.200533], [1.5191, 4.2811, -0.200533], [4.2811, 4.0049, 0.200533], [0.276192, 0.0, 2.005275], [2.485808, 2.762, 2.005275], [1.2429, 1.5191, 4.211083], [4.0049, 1.2429, 3.810017], [1.5191, 4.2811, 4.211083], [4.2811, 4.0049, 3.810017], [-0.276192, 0.0, 6.015825], [3.038192, 2.762, 6.015825], [0.0, 0.0, 0.0], [2.762, 2.762, 0.0], [0.0, 0.0, 4.01055], [2.762, 2.762, 4.01055], [2.762, 0.0, 2.005275], [0.0, 2.762, 2.005275], [2.762, 0.0, 6.015825], [0.0, 2.762, 6.015825]]}, "structure_after_relaxing_A": {"symbols": ["O", "O", "O", "O", "O", "O", "O", "O", "O", "O", "O", "O", "Ta", "Sb", "Sb", "Sb", "K", "K", "K", "K"], "cell": [[5.524, 0.0, 0.0], [0.0, 5.524, 0.0], [1.9e-05, -1.4e-05, 7.979866]], "positions": [[1.383788, 1.383444, 7.979803], [4.140544, 1.383771, 2.5e-05], [1.383475, 4.140215, 7.97984], [4.140231, 4.140542, 6.3e-05], [5.1e-05, 4.2e-05, 1.99811], [2.761975, 2.761978, 2.000475], [1.380152, 1.382585, 3.989977], [4.141411, 1.380129, 3.98993], [1.382608, 4.143857, 3.989936], [4.143867, 4.141401, 3.989889], [5.523968, -5.6e-05, 5.981756], [2.762044, 2.762008, 5.979391], [-0.0, -0.0, -0.0], [2.762, 2.762, -0.0], [1e-05, -7e-06, 3.989933], [2.76201, 2.761993, 3.989933], [2.762018, 7e-06, 2.004709], [6e-06, 2.762012, 2.004736], [2.762001, -2.1e-05, 5.975157], [1.4e-05, 2.761974, 5.97513]]}}, {"material": "K₀.₅Ag₀.₅NbO₃", "is_an_ordered_model_of_an_alloy": true, "strains_along_the_cell_vectors_in_the_plane_percent": [-1.41, -1.41], "principal_strains_in_the_plane_percent": [-1.41, -1.41], "strain_along_the_growth_percent": 0.94, "mean_bonds_A": {"Nb–O": 1.982}, "mean_B_O_B_angles_degrees": {"in the plane": 165.8, "across the plane": 168.6}, "electronic_permittivity_r2scan": 6.3, "share_of_exact_exchange": 0.159, "orbitals_of_the_edges_r2scan": {"valence": {"O 2p": 0.47, "Ag 4d": 0.529}, "conduction": {"Nb 4d": 1.0}}, "gap_eV": {"r²SCAN": 1.689, "HSE06": 2.682, "dielectric-dependent hybrid": 2.632, "that hybrid with spin–orbit coupling": 2.588}, "structure_before_relaxing_A": {"symbols": ["O", "O", "O", "O", "O", "O", "O", "O", "O", "O", "O", "O", "Nb", "Nb", "Nb", "Nb", "K", "Ag", "K", "Ag"], "cell": [[5.524, 0.0, 0.0], [0.0, 5.524, 0.0], [0.0, 0.0, 7.991801]], "positions": [[1.2429, 1.5191, -0.199791], [4.0049, 1.2429, 0.199791], [1.5191, 4.2811, -0.199791], [4.2811, 4.0049, 0.199791], [0.276206, 0.0, 1.99795], [2.485794, 2.762, 1.99795], [1.2429, 1.5191, 4.195691], [4.0049, 1.2429, 3.796109], [1.5191, 4.2811, 4.195691], [4.2811, 4.0049, 3.796109], [-0.276206, 0.0, 5.99385], [3.038206, 2.762, 5.99385], [0.0, 0.0, 0.0], [2.762, 2.762, 0.0], [0.0, 0.0, 3.9959], [2.762, 2.762, 3.9959], [2.762, 0.0, 1.99795], [0.0, 2.762, 1.99795], [2.762, 0.0, 5.99385], [0.0, 2.762, 5.99385]]}, "structure_after_relaxing_A": {"symbols": ["O", "O", "O", "O", "O", "O", "O", "O", "O", "O", "O", "O", "Nb", "Nb", "Nb", "Nb", "K", "Ag", "K", "Ag"], "cell": [[5.524, 0.0, 0.0], [0.0, 5.524, 0.0], [0.0, 0.0, 7.998595]], "positions": [[1.240899, 1.521101, 7.789851], [4.001906, 1.239904, -8e-06], [1.522094, 4.284096, 7.998603], [4.283101, 4.002899, 0.208744], [0.102548, 0.170794, 1.999649], [2.591275, 2.6594, 1.999649], [1.240899, 1.521101, 4.208041], [4.001906, 1.239904, 3.999306], [1.522094, 4.284096, 3.999289], [4.283101, 4.002899, 3.790554], [5.421452, -0.170794, 5.998946], [2.932725, 2.8646, 5.998946], [-0.0, -0.0, 0.0], [2.762, 2.762, 0.0], [-0.0, -0.0, 3.999297], [2.762, 2.762, 3.999297], [2.789783, -0.027762, 1.999649], [0.019536, 2.742438, 1.999649], [2.734217, 0.027762, 5.998946], [-0.019536, 2.781562, 5.998946]]}}], "superlattice": {"thicknesses_A": {"K₀.₅Ag₀.₅NbO₃": 22.0, "KTa₀.₂₅Sb₀.₇₅O₃": 25.9}, "atoms_held": [1, 3, 6, 8, 11, 14, 17, 20, 23, 26, 29, 31, 34, 36, 39, 42, 45, 48, 51, 53, 56, 59, 63, 66, 70, 73, 76, 79, 82, 85, 89, 92, 95, 98, 102, 105, 108, 111, 115, 118], "structure_before_relaxing_A": {"symbols": ["O", "O", "O", "O", "O", "O", "O", "O", "O", "O", "O", "O", "O", "O", "O", "O", "O", "O", "O", "O", "O", "O", "O", "O", "O", "O", "O", "O", "O", "O", "O", "O", "O", "Nb", "Nb", "Nb", "Nb", "Nb", "Nb", "Nb", "Nb", "Nb", "Nb", "Nb", "K", "K", "K", "Ag", "Ag", "Ag", "K", "K", "Ag", "Ag", "Ag", "O", "O", "O", "O", "O", "O", "O", "O", "O", "O", "O", "O", "O", "O", "O", "O", "O", "O", "O", "O", "O", "O", "O", "O", "O", "O", "O", "O", "O", "O", "O", "O", "O", "O", "O", "O", "O", "O", "O", "Ta", "Ta", "Ta", "Sb", "Sb", "Sb", "Sb", "Sb", "Sb", "Sb", "Sb", "Sb", "Sb", "K", "K", "K", "K", "K", "K", "K", "K", "K", "K", "K", "K", "K"], "cell": [[5.524, 0.0, 0.0], [0.0, 5.524, 0.0], [6.2e-05, -4.6e-05, 47.930701]], "positions": [[1.240961, 1.521056, 47.721957], [1.240899, 1.521101, 7.789851], [1.240899, 1.521101, 15.788446], [4.001906, 1.239904, 7.998587], [4.001906, 1.239904, 15.997182], [1.522094, 4.284096, 8e-06], [1.522094, 4.284096, 7.998603], [1.522094, 4.284096, 15.997198], [4.283101, 4.002899, 8.207339], [4.283101, 4.002899, 16.205934], [0.102548, 0.170794, 1.999649], [0.102548, 0.170794, 9.998244], [0.102548, 0.170794, 17.996839], [2.591275, 2.6594, 1.999649], [2.591275, 2.6594, 9.998244], [2.591275, 2.6594, 17.996839], [1.240899, 1.521101, 4.208041], [1.240899, 1.521101, 12.206636], [1.240899, 1.521101, 20.205231], [4.001906, 1.239904, 3.999306], [4.001906, 1.239904, 11.997901], [4.001906, 1.239904, 19.996496], [1.522094, 4.284096, 3.999289], [1.522094, 4.284096, 11.997884], [1.522094, 4.284096, 19.996479], [4.283101, 4.002899, 3.790554], [4.283101, 4.002899, 11.789149], [4.283101, 4.002899, 19.787744], [5.421452, 5.353206, 5.998946], [5.421452, 5.353206, 13.997541], [2.932725, 2.8646, 5.998946], [2.932725, 2.8646, 13.997541], [2.932725, 2.8646, 21.996136], [-0.0, 0.0, 0.0], [5.524, 0.0, 7.998595], [5.524, 0.0, 15.99719], [2.762, 2.762, 7.998595], [2.762, 2.762, 15.99719], [5.524, 0.0, 3.999297], [5.524, 0.0, 11.997892], [5.524, 0.0, 19.996487], [2.762, 2.762, 3.999297], [2.762, 2.762, 11.997892], [2.762, 2.762, 19.996487], [2.789783, 5.496238, 1.999649], [2.789783, 5.496238, 9.998244], [2.789783, 5.496238, 17.996839], [0.019536, 2.742438, 1.999649], [0.019536, 2.742438, 9.998244], [0.019536, 2.742438, 17.996839], [2.734217, 0.027762, 5.998946], [2.734217, 0.027762, 13.997541], [5.504464, 2.781562, 5.998946], [5.504464, 2.781562, 13.997541], [5.504464, 2.781562, 21.996136], [1.383774, 1.383454, 23.99104], [1.383793, 1.38344, 31.970906], [1.383812, 1.383426, 39.950772], [4.140549, 1.383768, 23.991128], [4.140568, 1.383753, 31.970994], [4.140587, 1.38374, 39.95086], [4.140544, 1.383771, 2.5e-05], [1.383461, 4.140226, 23.991077], [1.38348, 4.140211, 31.970943], [1.383499, 4.140198, 39.950809], [4.140236, 4.140539, 23.991166], [4.140255, 4.140525, 31.971032], [4.140274, 4.140511, 39.950898], [4.140231, 4.140542, 6.3e-05], [5.6e-05, 3.9e-05, 25.989213], [7.5e-05, 2.5e-05, 33.969079], [9.4e-05, 1.1e-05, 41.948945], [2.76198, 2.761974, 25.991578], [2.761999, 2.76196, 33.971444], [2.762018, 2.761946, 41.95131], [1.380157, 1.382581, 27.98108], [1.380176, 1.382567, 35.960946], [1.380195, 1.382553, 43.940812], [4.141416, 1.380126, 27.981033], [4.141435, 1.380111, 35.960899], [4.141454, 1.380098, 43.940765], [1.382613, 4.143853, 27.981039], [1.382632, 4.14384, 35.960905], [1.382651, 4.143826, 43.940771], [4.143872, 4.141398, 27.980992], [4.143891, 4.141384, 35.960858], [4.14391, 4.14137, 43.940724], [5.523954, 5.523954, 21.992993], [5.523973, 5.523941, 29.972859], [5.523992, 5.523926, 37.952725], [5.524011, 5.523913, 45.932591], [2.762049, 2.762004, 29.970494], [2.762068, 2.76199, 37.95036], [2.762087, 2.761976, 45.930226], [5.524005, -3e-06, 23.991103], [5.524024, -1.7e-05, 31.970969], [5.524043, -3.1e-05, 39.950835], [2.762005, 2.761996, 23.991103], [2.762024, 2.761982, 31.970969], [2.762043, 2.761968, 39.950835], [2.762, 2.762, 0.0], [5.524015, -1e-05, 27.981036], [5.524034, -2.4e-05, 35.960902], [5.524053, -3.8e-05, 43.940768], [2.762015, 2.76199, 27.981036], [2.762034, 2.761975, 35.960902], [2.762053, 2.761961, 43.940768], [2.762023, 4e-06, 25.995812], [2.762042, -1e-05, 33.975678], [2.762061, -2.4e-05, 41.955544], [5.524011, 2.762008, 25.995839], [5.52403, 2.761994, 33.975705], [5.524049, 2.76198, 41.955571], [2.761987, -1.1e-05, 21.986394], [2.762006, -2.5e-05, 29.96626], [2.762025, 5.523962, 37.946126], [2.762044, 5.523948, 45.925992], [5.524019, 2.76197, 29.966233], [5.524038, 2.761956, 37.946099], [5.524057, 2.761942, 45.925965]]}, "structure_after_relaxing_A": {"symbols": ["O", "O", "O", "O", "O", "O", "O", "O", "O", "O", "O", "O", "O", "O", "O", "O", "O", "O", "O", "O", "O", "O", "O", "O", "O", "O", "O", "O", "O", "O", "O", "O", "O", "Nb", "Nb", "Nb", "Nb", "Nb", "Nb", "Nb", "Nb", "Nb", "Nb", "Nb", "K", "K", "K", "Ag", "Ag", "Ag", "K", "K", "Ag", "Ag", "Ag", "O", "O", "O", "O", "O", "O", "O", "O", "O", "O", "O", "O", "O", "O", "O", "O", "O", "O", "O", "O", "O", "O", "O", "O", "O", "O", "O", "O", "O", "O", "O", "O", "O", "O", "O", "O", "O", "O", "O", "Ta", "Ta", "Ta", "Sb", "Sb", "Sb", "Sb", "Sb", "Sb", "Sb", "Sb", "Sb", "Sb", "K", "K", "K", "K", "K", "K", "K", "K", "K", "K", "K", "K", "K"], "cell": [[5.524, 0.0, 0.0], [0.0, 5.524, 0.0], [6.2e-05, -4.6e-05, 47.930701]], "positions": [[1.39141, 1.369994, 47.880764], [1.240899, 1.521101, 7.789851], [1.270515, 1.507528, 15.811075], [4.001906, 1.239904, 7.998587], [4.029726, 1.241343, 15.990558], [1.379312, 4.135411, 0.003401], [1.522094, 4.284096, 7.998603], [1.564221, 4.303703, 15.991782], [4.283101, 4.002899, 8.207339], [4.32822, 3.969224, 16.198529], [0.05348, 0.06867, 2.00556], [0.102548, 0.170794, 9.998244], [0.086018, 0.14951, 17.996025], [2.666246, 2.705443, 1.994442], [2.591275, 2.6594, 9.998244], [2.62735, 2.685144, 18.001298], [1.253997, 1.496817, 4.15164], [1.240899, 1.521101, 12.206636], [1.185547, 1.584269, 20.129629], [3.98101, 1.186773, 4.000625], [4.001906, 1.239904, 11.997901], [3.983415, 1.259922, 19.988177], [1.54673, 4.269633, 4.009533], [1.522094, 4.284096, 11.997884], [1.541113, 4.335663, 19.997728], [4.342567, 3.938235, 3.845323], [4.283101, 4.002899, 11.789149], [4.267236, 4.032917, 19.861951], [5.431998, 5.357077, 6.002556], [5.421452, 5.353206, 13.997541], [2.922766, 2.85017, 5.993821], [2.932725, 2.8646, 13.997541], [2.847253, 2.811975, 22.001304], [0.007816, 0.005375, 0.006327], [5.524, 0.0, 7.998595], [5.446606, -0.020725, 16.006561], [2.762, 2.762, 7.998595], [2.67812, 2.770696, 15.98922], [5.502409, 0.075647, 4.004595], [5.524, 0.0, 11.997892], [5.541526, -0.076185, 19.995997], [2.777403, 2.843288, 3.994669], [2.762, 2.762, 11.997892], [2.74353, 2.684054, 20.000636], [2.76671, 5.524083, 1.977634], [2.789783, 5.496238, 9.998244], [2.779572, 5.490287, 17.994582], [0.03479, 2.76775, 2.007691], [0.019536, 2.742438, 9.998244], [-0.034444, 2.698788, 18.005822], [2.727598, 0.042951, 6.006521], [2.734217, 0.027762, 13.997541], [5.529918, 2.800506, 6.003543], [5.504464, 2.781562, 13.997541], [5.489562, 2.753225, 21.986864], [1.380434, 1.389708, 23.936917], [1.383793, 1.38344, 31.970906], [1.383706, 1.383057, 39.947595], [4.144916, 1.389106, 23.992925], [4.140568, 1.383753, 31.970994], [4.140662, 1.383101, 39.951253], [4.143549, 1.380955, 0.011418], [1.38099, 4.142323, 23.984865], [1.38348, 4.140211, 31.970943], [1.383513, 4.139997, 39.950613], [4.133276, 4.153491, 24.03876], [4.140255, 4.140525, 31.971032], [4.1406, 4.140202, 39.954245], [4.145947, 4.133392, 0.066043], [0.018479, 0.015737, 25.994726], [7.5e-05, 2.5e-05, 33.969079], [0.006011, 0.004142, 41.949958], [2.742273, 2.746404, 25.989109], [2.761999, 2.76196, 33.971444], [2.755343, 2.755619, 41.950589], [1.381268, 1.383577, 27.996702], [1.380176, 1.382567, 35.960946], [1.382033, 1.382506, 43.959839], [4.141487, 1.382451, 27.980068], [4.141435, 1.380111, 35.960899], [4.141284, 1.380625, 43.940369], [1.38238, 4.143509, 27.983081], [1.382632, 4.14384, 35.960905], [1.38398, 4.142225, 43.943778], [4.142185, 4.142809, 27.966729], [4.143891, 4.141384, 35.960858], [4.143525, 4.139942, 43.924103], [5.478671, 5.466948, 21.994507], [5.5202, 5.521507, 29.972707], [5.523992, 5.523926, 37.952725], [5.504241, 5.506928, 45.927478], [2.766818, 2.766583, 29.971693], [2.762068, 2.76199, 37.95036], [2.784791, 2.78018, 45.936261], [5.518914, -0.003027, 23.990171], [5.524024, -1.7e-05, 31.970969], [5.52481, 0.00018, 39.950203], [2.7634, 2.766721, 23.989846], [2.762024, 2.761982, 31.970969], [2.761995, 2.761478, 39.950992], [2.761854, 2.75806, 0.005705], [5.525029, 0.001828, 27.981586], [5.524034, -2.4e-05, 35.960902], [5.523561, -0.001437, 43.940255], [2.760827, 2.762138, 27.982084], [2.762034, 2.761975, 35.960902], [2.763685, 2.762239, 43.940742], [2.761111, 0.001811, 25.999501], [2.762042, -1e-05, 33.975678], [2.76225, -0.000756, 41.95581], [5.522862, 2.763196, 25.992288], [5.52403, 2.761994, 33.975705], [5.524177, 2.761386, 41.956138], [2.759757, -0.000281, 22.015672], [2.762417, 0.000519, 29.966293], [2.762025, 5.523962, 37.946126], [2.764303, 5.522523, 45.927689], [5.523893, 2.762853, 29.96597], [5.524038, 2.761956, 37.946099], [5.525916, 2.761828, 45.935007]]}}, "run_times": ["r²SCAN relaxation of a strained layer in the DFT code, 4 runs (20 atoms): 23 to 39 s each on 16 vCPUs (AMD EPYC).", "r²SCAN bands and permittivity of a strained layer in the DFT code (20 atoms): 292 s on 16 vCPUs (AMD EPYC).", "r²SCAN, HSE06, dielectric-dependent hybrid and spin–orbit levels of a strained layer in the DFT code, 2 runs (20 atoms): 90 to 478 s each on 16 vCPUs (AMD EPYC, Intel Xeon).", "r²SCAN bands and permittivity of a strained layer in the DFT code (20 atoms): 45 s on 16 vCPUs (AMD EPYC).", "r²SCAN relaxation of the superlattice (120 atoms): 215 s on 16 vCPUs (Intel Xeon)."]}